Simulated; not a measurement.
{"formula": "ZrGeO4", "space_group": "I4_1/a", "property": "a calculation that gave no result", "of": {"calculation": "a search for hops corrected by DFT", "settings": {"ion": "Zr", "by": "vacancy", "directions": 1}}, "method": {"name": "a search for hops corrected by DFT, for the crystal as relaxed in r²SCAN", "program": "UPET 0.3.1, and the DFT code"}, "notes": ["The remaining notes are on the crystal's structure and ground state.", "The gap in r²SCAN is typically 20 to 30% too narrow, by our tests."], "structure": {"origin_choice": 2, "cell": {"a": 4.872, "c": 10.595}, "sites": [["Zr", "4a", 0, 0.25, 0.125], ["Ge", "4b", 0, 0.25, 0.625], ["O", "16f", 0.172, 0.0166, 0.2935]], "relaxed_in": "r²SCAN", "starting_structure": "a measured one from the Crystallography Open Database"}, "ground_state": {"method": "r²SCAN", "program": "dft", "energy_above_hull_meV_per_atom": 0, "magnetic_order": "none"}, "notes_on_the_results": {"notes": ["No barrier is given for Zr by vacancies, since DFT moves the saddle's atoms so far from the learned potential's places that it may be another one. The search ran in the learned potential PET-MAD, in a supercell of 96 atoms that repeats every 9.7 Å, with the crystal's lattice held. The vacancy is made by removing Zr⁴⁺, against a uniform background charge. A real vacancy may take a lower charge than that. As the potential relaxes it in this supercell, without DFT, the vacancy can rest in several forms. The lowest turned up only along one of the paths, and is on a single site (1 atom of O has moved 1.2 Å). Another, which is 1.05 eV higher, is on a single site. Energies are counted from the vacancy's lowest form, and the potential's values, in the same supercell, are in brackets. Those come from structures that the potential relaxed and DFT didn't. The hop calculated in r²SCAN is one of 3.60 Å along ⟨201⟩, with its saddle at 4.30 eV (3.25). The potential's own energies, on structures that it relaxed and DFT didn't, give 3.25 eV in this supercell. Taken as they stand, DFT's give a path in all three directions at 4.30 eV. That figure fails a check, so it may be far off, and doesn't count as a value. The potential's own figures are also in doubt, since the vacancy's forms shift against each other by 0.43 eV between supercells of 96 and 192 atoms. Within one search, any second potential only recalculates the energies, with no atom moved, and its figures aren't given here."]}, "run_times": {"this_calculation": ["The learned potential PET-MAD, relaxations and nudged elastic bands for a vacancy's hops (95 atoms, at least 1 path, minima and saddles relaxed again with 191 atoms): 4.9 min on 16 vCPUs (Intel Xeon).", "The learned potential PET-MAD, finite-difference Hessian to precondition DFT's steps, 2 runs (95 atoms): 84 s each on 4 vCPUs (Intel Xeon).", "r²SCAN single point, 20 runs (95 atoms, 1 k-point, charged cell): 21 to 29 s each on 4 vCPUs (AMD EPYC), summing to 8.2 min.", "Together these used 2.0 vCPU-hours."]}}